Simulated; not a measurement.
{"material": "amorphous SiO₂/largely crystalline HfO₂ with an oxide layer of 50% Al and 50% La", "family": "dipole layers between amorphous silica and largely crystalline hafnia", "design": {"dopant": "Al", "codopant": "La", "share": 50}, "added_cations_1e14_per_cm2": {"Al": 3.63, "La": 3.63}, "method": "Learned potentials made this structure. NEP89 quenched the two films, and PET-MAD relaxed them, and then, with every mass set to 25 u, melted the middle of the stack at 5000 K, held it at 3200 K for 4.5 ps, cooled it to 1400 K in 9 ps and then to 100 K, and relaxed it. r²SCAN at 500 eV (PAW, Γ point, dipole correction) then relaxed it for up to 12 steps, towards 0.12 eV/Å. Atoms tagged 0 stayed where the potentials put them, and those tagged 2 moved as one body. The undoped stacks' and crystalline oxides' values were calculated beforehand in the DFT code, with the same PAW files. A threshold shift is the vacuum step of a blank, which is the same stack with a layer of HfO₂, less this stack's.", "check_against_measurements": "This method missed its check: for six elements, differences between mean shifts were 0.32 V off, where 0.25 was allowed and predicting no change gives 0.44. That supports a large change's direction, and not its size. The other quantities are unchecked. Measured with Al alone, in other stacks: +40 mV for each 10¹⁴/cm² (Suarez-Segovia et al., IEEE Electron Device Letters), and +0.12 V for 0.56 nm of its oxide (Zheng et al., IEEE Transactions on Electron Devices, 2022).", "limits": "There is no silicon channel, gate metal or fixed charge, and the layer was put at the interface by hand. The potentials have no explicit long-range electrostatics. PET-MAD's energies favour large dipoles more than r²SCAN's do, so it probably exaggerates differences between layers. The slab's free faces can set its gap. The melt's height is fixed by an assumed volume for each oxide, which the added thickness mostly repeats.", "note": "This is one small glass. Its step scatters from glass to glass by 0.6 to 1.2 V, depending on the layer, so only the mean of many is a prediction. A state's shares are as the DFT code divides it among the atoms, and another division would give other shares.", "zero_of_the_shifts": "The blank only adds HfO₂ to HfO₂, which should shift nothing, yet its vacuum step lies 0.26 ± 0.05 V from that of the stack with no layer, for an unknown cause. So the zero of these shifts is unsure by about that much, and those from the blank were mostly more negative than the measured ones.", "threshold_shift_of_all_cells_V": {"mean": -0.405, "standard_error": 0.08, "cells": 128, "mean_from_the_stack_with_no_layer": -0.14}, "r2SCAN": {"vacuum_step_hafnia_less_silica_eV": -0.62, "slab_gap_eV": 4.324, "highest_filled_state_shares": {"Si": 0.0, "O": 0.94, "Hf": 0.05, "La": 0.0, "Al": 0.0}, "lowest_empty_state_shares": {"Si": 0.03, "O": 0.27, "Hf": 0.05, "La": 0.64, "Al": 0.01}, "threshold_shift_V": -1.074, "largest_force_left_eV_per_angstrom": 0.06, "dopants": {"Al": {"effective_coordination_number": 3.94, "oxygen_bond_angstrom": 1.766, "share_of_its_oxygens_on_Si": 0.8, "share_of_its_oxygens_on_Hf": 0.27}, "La": {"effective_coordination_number": 4.57, "oxygen_bond_angstrom": 2.397, "share_of_its_oxygens_on_Si": 0.62, "share_of_its_oxygens_on_Hf": 0.43}}, "Si_O_Si_bridges": 39, "oxygens_on_one_Si": 18, "O_O_bonds": 0}, "structure_from_the_learned_potentials": {"cell_angstrom": [10.5, 10.5, 29.0], "elements": "Si O O O O O Si O O O O O Si Si O Si O O O Si O O O Si O Si Si Si O O Si Si O Si Si Si O O O Si Si O Si O O Si O O O O O Si O Si O O O O Si O Si O Si O O O O O O O O O O O O O O O Hf Hf O O O O O Hf Hf Hf Hf O O O O O O O Hf O Hf Hf O Hf O Hf Hf O O O O O Hf O O O O O O Hf O O O Hf O O Hf Hf O Hf O O Hf O Hf Hf O Hf O O O O O O Hf Hf La La O Al Al O O O O La O La O O O O Al Al O O", "tags": "11011111001111111000010010000111011000100000100000101010101000101110011111122212122121211121221121222221222111211212211212111112221221221112221111111111111111111111", "positions_angstrom": [[0.332, 1.334, 11.633], [1.292, 6.312, 12.346], [5.498, 1.942, 7.774], [5.498, 7.262, 11.558], [4.896, 9.916, 14.979], [3.392, 7.587, 10.136], [2.376, 6.601, 9.371], [9.994, 10.437, 11.784], [8.62, 5.064, 6.675], [3.021, 6.167, 7.981], [1.899, 0.712, 11.576], [7.659, 1.615, 11.116], [4.792, 8.329, 10.546], [7.62, 3.106, 11.658], [3.636, 7.545, 13.223], [7.22, 1.919, 14.351], [6.653, 4.302, 11.01], [2.45, 4.68, 5.772], [6.457, 4.384, 8.004], [3.416, 8.642, 6.236], [3.221, 0.674, 7.414], [8.172, 5.861, 9.273], [1.993, 8.897, 7.032], [6.089, 3.212, 6.952], [7.336, 7.79, 14.05], [8.752, 9.887, 7.297], [2.376, 6.126, 6.466], [6.188, 8.374, 7.787], [5.011, 3.895, 5.949], [3.829, 1.555, 9.908], [2.203, 5.071, 11.751], [3.556, 0.76, 11.317], [9.232, 0.253, 5.997], [7.943, 5.315, 10.763], [8.232, 7.877, 12.734], [0.744, 7.982, 7.558], [3.233, 3.182, 7.767], [9.786, 8.64, 7.469], [1.04, 7.533, 9.11], [7.53, 5.58, 7.791], [8.826, 3.444, 6.576], [0.48, 1.343, 7.615], [0.002, 1.269, 6.055], [3.533, 9.895, 5.205], [2.051, 5.242, 10.136], [3.462, 3.5, 6.168], [7.404, 2.807, 6.104], [4.726, 8.61, 7.169], [8.807, 0.345, 8.616], [3.287, 2.171, 5.261], [3.78, 5.205, 12.098], [3.953, 1.818, 8.316], [10.456, 1.904, 10.142], [2.821, 0.724, 5.808], [1.538, 3.779, 12.348], [9.991, 2.781, 5.648], [4.215, 1.293, 12.663], [9.069, 2.975, 8.118], [4.682, 6.408, 12.703], [6.768, 6.92, 7.368], [9.789, 1.638, 8.675], [0.836, 6.633, 6.628], [1.834, 0.02, 15.474], [7.237, 9.408, 7.123], [4.155, 9.729, 11.113], [8.964, 4.067, 11.248], [10.239, 2.139, 12.947], [3.229, 7.18, 5.555], [1.272, 0.677, 5.294], [8.265, 6.411, 11.904], [7.523, 3.168, 13.289], [5.894, 8.554, 9.376], [3.568, 5.316, 20.143], [7.096, 0.042, 16.76], [4.164, 10.202, 17.891], [10.081, 5.406, 23.746], [2.024, 5.412, 23.785], [7.592, 3.663, 21.977], [10.231, 0.348, 19.706], [0.876, 0.156, 23.365], [1.324, 9.814, 19.599], [10.118, 3.655, 21.788], [2.025, 8.905, 23.785], [9.035, 3.493, 17.771], [4.825, 5.418, 23.726], [4.999, 0.279, 19.628], [3.456, 8.91, 22.25], [9.932, 3.529, 19.674], [2.478, 5.578, 18.322], [0.646, 4.79, 18.666], [4.827, 1.917, 23.728], [0.12, 3.599, 15.268], [10.118, 7.157, 21.789], [4.867, 7.162, 21.768], [7.62, 0.547, 13.618], [7.235, 7.794, 16.787], [8.709, 5.413, 22.273], [9.748, 6.982, 17.561], [8.708, 1.913, 22.272], [0.876, 7.158, 23.367], [7.594, 7.165, 21.977], [6.117, 0.166, 23.36], [4.826, 8.915, 23.724], [10.0, 7.123, 19.57], [0.877, 3.657, 23.367], [2.338, 0.158, 21.967], [4.866, 3.661, 21.772], [8.647, 1.889, 19.997], [6.044, 4.75, 16.326], [6.162, 1.911, 18.814], [6.118, 3.664, 23.36], [9.773, 8.002, 13.302], [9.053, 5.442, 20.18], [7.266, 5.415, 23.79], [3.905, 1.896, 20.127], [2.34, 3.661, 21.97], [10.081, 8.914, 23.744], [6.829, 6.347, 15.431], [8.375, 2.072, 15.52], [2.027, 1.907, 23.784], [2.308, 9.364, 14.367], [6.118, 7.165, 23.357], [3.812, 8.982, 20.186], [6.08, 5.372, 19.487], [5.209, 7.142, 19.692], [7.921, 1.711, 17.729], [3.803, 4.024, 17.894], [3.457, 1.91, 22.253], [7.268, 1.917, 23.795], [7.59, 0.167, 21.978], [4.928, 3.725, 19.536], [7.265, 8.916, 23.79], [3.456, 5.412, 22.252], [2.562, 8.891, 18.506], [2.337, 7.16, 21.965], [8.708, 8.916, 22.271], [6.096, 8.865, 19.032], [1.474, 7.232, 19.123], [4.843, 7.557, 15.777], [4.865, 0.163, 21.771], [10.085, 1.907, 23.741], [10.116, 0.154, 21.786], [10.19, 5.02, 16.739], [5.703, 9.132, 16.908], [10.131, 4.85, 13.292], [1.223, 8.611, 12.362], [5.677, 2.111, 14.866], [10.08, 2.023, 14.752], [3.919, 8.504, 14.628], [3.876, 7.186, 18.193], [2.88, 1.266, 15.284], [0.728, 2.068, 19.655], [9.386, 0.362, 17.854], [4.206, 4.193, 15.55], [5.519, 5.704, 13.878], [9.107, 9.011, 16.325], [1.721, 5.518, 16.436], [7.767, 9.015, 11.706], [0.298, 0.482, 15.152], [9.158, 8.872, 20.061], [8.203, 0.158, 12.0], [4.393, 0.968, 14.381], [1.701, 9.603, 16.8], [8.801, 5.66, 15.343]]}, "structure_after_r2SCAN": {"cell_angstrom": [10.5, 10.5, 29.0], "elements": "Si O O O O O Si O O O O O Si Si O Si O O O Si O O O Si O Si Si Si O O Si Si O Si Si Si O O O Si Si O Si O O Si O O O O O Si O Si O O O O Si O Si O Si O O O O O O O O O O O O O O O Hf Hf O O O O O Hf Hf Hf Hf O O O O O O O Hf O Hf Hf O Hf O Hf Hf O O O O O Hf O O O O O O Hf O O O Hf O O Hf Hf O Hf O O Hf O Hf Hf O Hf O O O O O O Hf Hf La La O Al Al O O O O La O La O O O O Al Al O O", "tags": "11011111001111111000010010000111011000100000100000101010101000101110011111122212122121211121221121222221222111211212211212111112221221221112221111111111111111111111", "positions_angstrom": [[0.398, 1.297, 11.589], [1.368, 6.235, 12.306], [5.498, 1.942, 7.774], [5.55, 7.184, 11.473], [5.038, 9.85, 14.866], [3.384, 7.566, 10.146], [2.371, 6.581, 9.371], [10.069, 10.394, 11.699], [8.62, 5.064, 6.675], [3.021, 6.167, 7.981], [1.962, 0.672, 11.548], [7.717, 1.56, 11.018], [4.806, 8.29, 10.537], [7.676, 3.046, 11.569], [3.719, 7.447, 13.166], [7.344, 1.849, 14.258], [6.7, 4.256, 10.958], [2.45, 4.68, 5.772], [6.457, 4.384, 8.004], [3.416, 8.642, 6.236], [3.221, 0.674, 7.414], [8.198, 5.858, 9.251], [1.993, 8.897, 7.032], [6.089, 3.212, 6.952], [7.38, 7.746, 13.929], [8.752, 9.887, 7.297], [2.376, 6.126, 6.466], [6.188, 8.374, 7.787], [5.011, 3.895, 5.949], [3.865, 1.526, 9.895], [2.259, 4.992, 11.69], [3.609, 0.73, 11.302], [9.232, 0.253, 5.997], [7.989, 5.266, 10.724], [8.313, 7.837, 12.646], [0.744, 7.982, 7.558], [3.233, 3.182, 7.767], [9.786, 8.64, 7.469], [1.042, 7.525, 9.109], [7.53, 5.58, 7.791], [8.826, 3.444, 6.576], [0.48, 1.343, 7.615], [0.002, 1.269, 6.055], [3.533, 9.895, 5.205], [2.046, 5.199, 10.085], [3.462, 3.5, 6.168], [7.404, 2.807, 6.104], [4.726, 8.61, 7.169], [8.807, 0.345, 8.616], [3.287, 2.171, 5.261], [3.845, 5.134, 11.984], [3.953, 1.818, 8.316], [10.512, 1.889, 10.11], [2.821, 0.724, 5.808], [1.623, 3.683, 12.276], [9.991, 2.781, 5.648], [4.31, 1.286, 12.613], [9.069, 2.975, 8.118], [4.751, 6.312, 12.622], [6.768, 6.92, 7.368], [9.789, 1.638, 8.675], [0.836, 6.633, 6.628], [1.979, -0.016, 15.367], [7.237, 9.408, 7.123], [4.188, 9.688, 11.121], [9.015, 4.009, 11.145], [10.285, 2.097, 12.887], [3.229, 7.18, 5.555], [1.272, 0.677, 5.294], [8.352, 6.346, 11.862], [7.615, 3.106, 13.199], [5.889, 8.561, 9.364], [3.728, 5.335, 20.001], [7.229, 0.019, 16.685], [4.317, 10.192, 17.759], [10.247, 5.423, 23.606], [2.19, 5.428, 23.645], [7.758, 3.68, 21.837], [10.404, 0.361, 19.565], [1.042, 0.173, 23.226], [1.48, 9.808, 19.472], [10.284, 3.672, 21.648], [2.191, 8.922, 23.645], [9.184, 3.49, 17.635], [4.991, 5.434, 23.587], [5.142, 0.296, 19.49], [3.622, 8.927, 22.11], [10.08, 3.544, 19.535], [2.63, 5.586, 18.186], [0.804, 4.79, 18.532], [4.993, 1.934, 23.588], [0.253, 3.57, 15.174], [10.284, 7.174, 21.649], [5.032, 7.179, 21.628], [7.682, 0.474, 13.508], [7.384, 7.753, 16.667], [8.875, 5.43, 22.133], [9.917, 6.992, 17.431], [8.874, 1.93, 22.132], [1.042, 7.175, 23.227], [7.76, 7.182, 21.837], [6.282, 0.182, 23.22], [4.991, 8.932, 23.584], [10.16, 7.143, 19.447], [1.043, 3.674, 23.227], [2.504, 0.174, 21.827], [5.031, 3.678, 21.632], [8.795, 1.888, 19.84], [6.185, 4.682, 16.194], [6.304, 1.928, 18.689], [6.284, 3.681, 23.22], [9.844, 7.989, 13.227], [9.215, 5.461, 20.041], [7.431, 5.432, 23.65], [4.059, 1.906, 19.99], [2.506, 3.678, 21.83], [10.247, 8.931, 23.604], [6.93, 6.304, 15.326], [8.515, 2.014, 15.405], [2.193, 1.924, 23.645], [2.469, 9.344, 14.253], [6.284, 7.182, 23.217], [3.967, 8.99, 20.05], [6.23, 5.373, 19.343], [5.35, 7.131, 19.562], [8.081, 1.7, 17.63], [3.935, 4.016, 17.77], [3.623, 1.927, 22.113], [7.434, 1.934, 23.655], [7.756, 0.184, 21.838], [5.082, 3.728, 19.405], [7.431, 8.933, 23.651], [3.622, 5.429, 22.112], [2.721, 8.882, 18.385], [2.503, 7.177, 21.825], [8.874, 8.933, 22.131], [6.247, 8.843, 18.908], [1.632, 7.228, 19.003], [5.01, 7.494, 15.655], [5.03, 0.18, 21.631], [10.251, 1.924, 23.601], [10.282, 0.171, 21.646], [10.339, 5.014, 16.626], [5.854, 9.092, 16.802], [10.175, 4.787, 13.213], [1.314, 8.556, 12.309], [5.814, 2.04, 14.796], [10.219, 1.988, 14.682], [4.059, 8.439, 14.533], [4.03, 7.19, 18.045], [3.032, 1.226, 15.217], [0.875, 2.086, 19.511], [9.567, 0.366, 17.705], [4.314, 4.096, 15.454], [5.625, 5.606, 13.761], [9.256, 8.98, 16.219], [1.869, 5.519, 16.305], [7.859, 8.952, 11.588], [0.452, 0.445, 15.024], [9.308, 8.886, 19.921], [8.277, 0.098, 11.894], [4.534, 0.908, 14.31], [1.834, 9.556, 16.679], [8.935, 5.641, 15.22]]}, "run_times": ["melt and quench of 2 cells with the learned potential PET-MAD, 64 runs (164 atoms): 2,289 to 4,539 s each on 4 vCPUs (AMD EPYC, Intel Xeon).", "r²SCAN relaxation, 128 runs (164 atoms): 127 to 995 s each on 16 vCPUs (AMD EPYC, Intel Xeon).", "HSE06 single point, 4 runs (164 atoms): 463 to 758 s each on 16 vCPUs (AMD EPYC)."]}